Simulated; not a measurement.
{"material": "amorphous B₀.₆Ta₀.₄O₁.₉ on GaN", "family": "amorphous insulators on GaN and silicon carbide", "design": {"channel": "GaN", "host": "B", "guest": "Ta", "share": 0.4, "nitrogen": 0}, "what": "one periodic stack of amorphous B₀.₆Ta₀.₄O₁.₉ and GaN(0001), with two interfaces", "formula": "Ga120Ta16B24H18N120O85", "method": "Quenched from the melt with the learned potential PET-MAD, and partly relaxed in r²SCAN with the channel's inner planes held. The barriers use this stack's line-up, HSE06 edges for the channel, and dielectric-dependent PBE0 edges for the vibrating glass. The channel is two mirrored halves, whose backs are capped with hydrogen and face each other across a gap.", "check_against_measurements": {"summary": "Barriers for holes were compared with 18 photoemission values from three groups, mostly of simple oxides on GaN. A change of insulator within one group's values was 0.63 eV off, against 1.03 eV for predicting no change, but among the metal oxides alone it was hardly better than predicting no change. Barriers for electrons failed the same check (1.6 eV off, no better than no change), and oxynitrides, the interface's own dipole and the other properties are unchecked.", "properties": {"barrier for holes": {"bar": "missed, with an error in a change of 0.63 eV, where 0.5 was allowed and predicting no change gives 1.03", "least_change_taken_as_resolved": "0.65 eV"}}, "failed": {"barrier for electrons": "an error in a change of 1.63 eV, against a bar of 0.50 and 1.60 for predicting no change"}}, "known_limit": "Against 12 measured cases on GaN and SiC, ten of this method's conduction edges were within about 0.8 eV, as often high as low. MgO's was about 3 eV too low, and that of an oxide of Al and Ti 1.5 eV too high. So a change in the barrier for electrons between insulators was no better than predicting none.", "caveats": ["By our own rule, a cell is partly crystallised if its cations' strongest Bragg peak is over half a perfect crystal's. Glassy ones have 0.15 to 0.4 of it, and some lie between.", "The hybrid's gaps of these glasses can miss those of real films by about 2 eV either way. Silica's is 9.9 eV against a measured 8.9 (Afanas'ev and Stesmans, 2000), and MgO's barriers on GaN are 2.3 eV for holes and 0.1 for electrons, against a measured 1.2 and 2.8 (Supardan and colleagues, 2019)."], "quench_ps": 14.1, "partly_crystallised": false, "strongest_bragg_peak_of_the_cations": 0.181, "barriers_ev": {"electrons": 3.347, "holes": 0.267}, "r2scan_gap_at_one_k_point_ev": 1.141, "largest_force_left_ev_angstrom": 0.312, "structure_from_learned_potential": {"lattice_angstrom": [[9.567, 5.524, 0.0], [-9.567, 5.524, 0.0], [0.0, 0.0, 46.583]], "sites_fractional": [["Ga", 0.0018, 0.5024, 0.5962], ["Ga", 0.1685, 0.8487, 0.6046], ["Ga", 0.9986, 0.9987, 0.6014], ["Ga", 0.1628, 0.3276, 0.6034], ["Ga", 0.3335, 0.6644, 0.6042], ["Ga", 0.3341, 0.1688, 0.5991], ["Ga", 0.5001, 0.4959, 0.601], ["Ga", 0.6641, 0.8321, 0.6008], ["Ga", 0.4999, 0.9999, 0.6026], ["Ga", 0.668, 0.3318, 0.5993], ["Ga", 0.8344, 0.6714, 0.6002], ["Ga", 0.8347, 0.1674, 0.6026], ["N", 0.1686, 0.6748, 0.5914], ["N", 0.3366, 0.0022, 0.5879], ["N", 0.1644, 0.1655, 0.5874], ["N", 0.3307, 0.4961, 0.5897], ["N", 0.4955, 0.8299, 0.5888], ["N", 0.5043, 0.3346, 0.5864], ["N", 0.6654, 0.6649, 0.5874], ["N", 0.8315, 0.9991, 0.5886], ["N", 0.6685, 0.1649, 0.5884], ["N", 0.8351, 0.5029, 0.5882], ["N", 0.0004, 0.8331, 0.5874], ["N", 0.001, 0.336, 0.5878], ["Ga", 0.1691, 0.6702, 0.5469], ["Ga", 0.3341, 0.0001, 0.5464], ["Ga", 0.1661, 0.1666, 0.5461], ["Ga", 0.3326, 0.4991, 0.5472], ["Ga", 0.4993, 0.8329, 0.5468], ["Ga", 0.5003, 0.3338, 0.5454], ["Ga", 0.6662, 0.6664, 0.546], ["Ga", 0.8333, 0.9997, 0.5466], ["Ga", 0.6668, 0.1654, 0.5465], ["Ga", 0.8326, 0.5005, 0.5455], ["Ga", 0.0008, 0.8338, 0.5462], ["Ga", 0.0002, 0.3321, 0.5458], ["N", 0.0, 0.5, 0.5328], ["N", 0.1667, 0.8333, 0.5328], ["N", 0.0, 0.0, 0.5328], ["N", 0.1667, 0.3333, 0.5328], ["N", 0.3333, 0.6667, 0.5328], ["N", 0.3333, 0.1667, 0.5328], ["N", 0.5, 0.5, 0.5328], ["N", 0.6667, 0.8333, 0.5328], ["N", 0.5, 0.0, 0.5328], ["N", 0.6667, 0.3333, 0.5328], ["N", 0.8333, 0.6667, 0.5328], ["N", 0.8333, 0.1667, 0.5328], ["Ga", 0.0, 0.5, 0.4908], ["Ga", 0.1667, 0.8333, 0.4908], ["Ga", 0.0, 0.0, 0.4908], ["Ga", 0.1667, 0.3333, 0.4908], ["Ga", 0.3333, 0.6667, 0.4908], ["Ga", 0.3333, 0.1667, 0.4908], ["Ga", 0.5, 0.5, 0.4908], ["Ga", 0.6667, 0.8333, 0.4908], ["Ga", 0.5, 0.0, 0.4908], ["Ga", 0.6667, 0.3333, 0.4908], ["Ga", 0.8333, 0.6667, 0.4908], ["Ga", 0.8333, 0.1667, 0.4908], ["N", 0.1667, 0.6667, 0.4771], ["N", 0.3333, 1.0, 0.4771], ["N", 0.1667, 0.1667, 0.4771], ["N", 0.3333, 0.5, 0.4771], ["N", 0.5, 0.8333, 0.4771], ["N", 0.5, 0.3333, 0.4771], ["N", 0.6667, 0.6667, 0.4771], ["N", 0.8333, 1.0, 0.4771], ["N", 0.6667, 0.1667, 0.4771], ["N", 0.8333, 0.5, 0.4771], ["N", 0.0, 0.8333, 0.4771], ["N", 1.0, 0.3333, 0.4771], ["Ga", 0.1667, 0.6667, 0.4351], ["Ga", 0.3333, 1.0, 0.4351], ["Ga", 0.1667, 0.1667, 0.4351], ["Ga", 0.3333, 0.5, 0.4351], ["Ga", 0.5, 0.8333, 0.4351], ["Ga", 0.5, 0.3333, 0.4351], ["Ga", 0.6667, 0.6667, 0.4351], ["Ga", 0.8333, 1.0, 0.4351], ["Ga", 0.6667, 0.1667, 0.4351], ["Ga", 0.8333, 0.5, 0.4351], ["Ga", 0.0, 0.8333, 0.4351], ["Ga", 1.0, 0.3333, 0.4351], ["N", 0.0, 0.5, 0.4213], ["N", 0.1667, 0.8333, 0.4213], ["N", 0.0, 0.0, 0.4213], ["N", 0.1667, 0.3333, 0.4213], ["N", 0.3333, 0.6667, 0.4213], ["N", 0.3333, 0.1667, 0.4213], ["N", 0.5, 0.5, 0.4213], ["N", 0.6667, 0.8333, 0.4213], ["N", 0.5, 0.0, 0.4213], ["N", 0.6667, 0.3333, 0.4213], ["N", 0.8333, 0.6667, 0.4213], ["N", 0.8333, 0.1667, 0.4213], ["Ga", 0.0, 0.5, 0.3793], ["Ga", 0.1667, 0.8333, 0.3793], ["Ga", 0.0, 0.0, 0.3793], ["Ga", 0.1667, 0.3333, 0.3793], ["Ga", 0.3333, 0.6667, 0.3793], ["Ga", 0.3333, 0.1667, 0.3793], ["Ga", 0.5, 0.5, 0.3793], ["Ga", 0.6667, 0.8333, 0.3793], ["Ga", 0.5, 0.0, 0.3793], ["Ga", 0.6667, 0.3333, 0.3793], ["Ga", 0.8333, 0.6667, 0.3793], ["Ga", 0.8333, 0.1667, 0.3793], ["N", 0.1667, 0.6667, 0.3656], ["N", 0.3333, 1.0, 0.3656], ["N", 0.1667, 0.1667, 0.3656], ["N", 0.3333, 0.5, 0.3656], ["N", 0.5, 0.8333, 0.3656], ["N", 0.5, 0.3333, 0.3656], ["N", 0.6667, 0.6667, 0.3656], ["N", 0.8333, 1.0, 0.3656], ["N", 0.6667, 0.1667, 0.3656], ["N", 0.8333, 0.5, 0.3656], ["N", 0.0, 0.8333, 0.3656], ["N", 1.0, 0.3333, 0.3656], ["H", 0.3333, 1.0, 0.3437], ["H", 0.1667, 0.1667, 0.3437], ["H", 0.3333, 0.5, 0.3437], ["H", 0.5, 0.8333, 0.3437], ["H", 0.6667, 0.6667, 0.3437], ["H", 0.6667, 0.1667, 0.3437], ["H", 0.8333, 0.5, 0.3437], ["H", 0.0, 0.8333, 0.3437], ["H", 1.0, 0.3333, 0.3437], ["Ga", 0.9953, 0.5023, 0.9991], ["Ga", 0.1629, 0.8349, 0.0028], ["Ga", 0.0007, 0.9981, 0.0014], ["Ga", 0.1619, 0.3321, 0.0009], ["Ga", 0.3327, 0.6671, 0.0068], ["Ga", 0.331, 0.1676, 0.9991], ["Ga", 0.5087, 0.5018, 0.9981], ["Ga", 0.665, 0.8344, 0.9993], ["Ga", 0.4977, 0.0042, 0.0009], ["Ga", 0.6686, 0.3332, 0.0029], ["Ga", 0.8282, 0.6629, 0.9995], ["Ga", 0.8256, 0.1686, 0.9986], ["N", 0.166, 0.6675, 0.0143], ["N", 0.3299, 0.0014, 0.014], ["N", 0.1641, 0.1672, 0.0145], ["N", 0.3357, 0.4993, 0.012], ["N", 0.4984, 0.8349, 0.0142], ["N", 0.4983, 0.3321, 0.0135], ["N", 0.6663, 0.6712, 0.0138], ["N", 0.8335, 0.0036, 0.0119], ["N", 0.6638, 0.1642, 0.0158], ["N", 0.8345, 0.5033, 0.0153], ["N", 0.993, 0.8297, 0.0149], ["N", 0.9952, 0.3349, 0.0126], ["Ga", 0.165, 0.6663, 0.0567], ["Ga", 0.3336, 0.0012, 0.0559], ["Ga", 0.1666, 0.1662, 0.056], ["Ga", 0.3344, 0.4983, 0.0559], ["Ga", 0.5017, 0.8353, 0.0565], ["Ga", 0.4995, 0.3329, 0.0555], ["Ga", 0.6671, 0.6674, 0.0554], ["Ga", 0.8336, 0.0011, 0.055], ["Ga", 0.667, 0.1666, 0.0566], ["Ga", 0.8339, 0.5011, 0.0562], ["Ga", 0.9978, 0.8323, 0.0563], ["Ga", 0.9983, 0.3332, 0.0551], ["N", 0.0, 0.5, 0.0695], ["N", 0.1667, 0.8333, 0.0695], ["N", 0.0, 0.0, 0.0695], ["N", 0.1667, 0.3333, 0.0695], ["N", 0.3333, 0.6667, 0.0695], ["N", 0.3333, 0.1667, 0.0695], ["N", 0.5, 0.5, 0.0695], ["N", 0.6667, 0.8333, 0.0695], ["N", 0.5, 0.0, 0.0695], ["N", 0.6667, 0.3333, 0.0695], ["N", 0.8333, 0.6667, 0.0695], ["N", 0.8333, 0.1667, 0.0695], ["Ga", 0.0, 0.5, 0.1115], ["Ga", 0.1667, 0.8333, 0.1115], ["Ga", 0.0, 0.0, 0.1115], ["Ga", 0.1667, 0.3333, 0.1115], ["Ga", 0.3333, 0.6667, 0.1115], ["Ga", 0.3333, 0.1667, 0.1115], ["Ga", 0.5, 0.5, 0.1115], ["Ga", 0.6667, 0.8333, 0.1115], ["Ga", 0.5, 0.0, 0.1115], ["Ga", 0.6667, 0.3333, 0.1115], ["Ga", 0.8333, 0.6667, 0.1115], ["Ga", 0.8333, 0.1667, 0.1115], ["N", 0.1667, 0.6667, 0.1252], ["N", 0.3333, 1.0, 0.1252], ["N", 0.1667, 0.1667, 0.1252], ["N", 0.3333, 0.5, 0.1252], ["N", 0.5, 0.8333, 0.1252], ["N", 0.5, 0.3333, 0.1252], ["N", 0.6667, 0.6667, 0.1252], ["N", 0.8333, 1.0, 0.1252], ["N", 0.6667, 0.1667, 0.1252], ["N", 0.8333, 0.5, 0.1252], ["N", 0.0, 0.8333, 0.1252], ["N", 1.0, 0.3333, 0.1252], ["Ga", 0.1667, 0.6667, 0.1673], ["Ga", 0.3333, 1.0, 0.1673], ["Ga", 0.1667, 0.1667, 0.1673], ["Ga", 0.3333, 0.5, 0.1673], ["Ga", 0.5, 0.8333, 0.1673], ["Ga", 0.5, 0.3333, 0.1673], ["Ga", 0.6667, 0.6667, 0.1673], ["Ga", 0.8333, 1.0, 0.1673], ["Ga", 0.6667, 0.1667, 0.1673], ["Ga", 0.8333, 0.5, 0.1673], ["Ga", 0.0, 0.8333, 0.1673], ["Ga", 1.0, 0.3333, 0.1673], ["N", 0.0, 0.5, 0.181], ["N", 0.1667, 0.8333, 0.181], ["N", 0.0, 0.0, 0.181], ["N", 0.1667, 0.3333, 0.181], ["N", 0.3333, 0.6667, 0.181], ["N", 0.3333, 0.1667, 0.181], ["N", 0.5, 0.5, 0.181], ["N", 0.6667, 0.8333, 0.181], ["N", 0.5, 0.0, 0.181], ["N", 0.6667, 0.3333, 0.181], ["N", 0.8333, 0.6667, 0.181], ["N", 0.8333, 0.1667, 0.181], ["Ga", 0.0, 0.5, 0.223], ["Ga", 0.1667, 0.8333, 0.223], ["Ga", 0.0, 0.0, 0.223], ["Ga", 0.1667, 0.3333, 0.223], ["Ga", 0.3333, 0.6667, 0.223], ["Ga", 0.3333, 0.1667, 0.223], ["Ga", 0.5, 0.5, 0.223], ["Ga", 0.6667, 0.8333, 0.223], ["Ga", 0.5, 0.0, 0.223], ["Ga", 0.6667, 0.3333, 0.223], ["Ga", 0.8333, 0.6667, 0.223], ["Ga", 0.8333, 0.1667, 0.223], ["N", 0.1667, 0.6667, 0.2368], ["N", 0.3333, 1.0, 0.2368], ["N", 0.1667, 0.1667, 0.2368], ["N", 0.3333, 0.5, 0.2368], ["N", 0.5, 0.8333, 0.2368], ["N", 0.5, 0.3333, 0.2368], ["N", 0.6667, 0.6667, 0.2368], ["N", 0.8333, 1.0, 0.2368], ["N", 0.6667, 0.1667, 0.2368], ["N", 0.8333, 0.5, 0.2368], ["N", 0.0, 0.8333, 0.2368], ["N", 1.0, 0.3333, 0.2368], ["H", 0.3333, 1.0, 0.2587], ["H", 0.1667, 0.1667, 0.2587], ["H", 0.3333, 0.5, 0.2587], ["H", 0.5, 0.8333, 0.2587], ["H", 0.6667, 0.6667, 0.2587], ["H", 0.6667, 0.1667, 0.2587], ["H", 0.8333, 0.5, 0.2587], ["H", 0.0, 0.8333, 0.2587], ["H", 1.0, 0.3333, 0.2587], ["O", 0.0657, 0.8442, 0.7836], ["O", 0.7822, 0.1655, 0.9588], ["O", 0.1206, 0.7249, 0.7304], ["O", 0.298, 0.4953, 0.8803], ["Ta", 0.751, 0.4096, 0.8929], ["O", 0.6024, 0.74, 0.873], ["Ta", 0.4845, 0.2985, 0.6654], ["B", 0.9875, 0.2149, 0.6537], ["O", 0.5068, 0.1999, 0.7681], ["O", 0.6807, 0.4881, 0.9215], ["O", 0.5075, 0.0158, 0.9623], ["O", 0.8643, 0.1787, 0.6408], ["O", 0.1712, 0.2446, 0.8463], ["O", 0.264, 0.6335, 0.773], ["Ta", 0.1464, 0.7349, 0.7731], ["O", 0.7944, 0.3107, 0.8649], ["B", 0.6735, 0.0943, 0.7102], ["Ta", 0.1652, 0.2159, 0.6967], ["O", 0.1841, 0.9197, 0.6411], ["O", 0.8118, 0.7649, 0.6845], ["O", 0.4645, 0.8642, 0.9143], ["O", 0.1358, 0.183, 0.7353], ["O", 0.9514, 0.9357, 0.8101], ["B", 0.9422, 0.8268, 0.7935], ["Ta", 0.1615, 0.185, 0.9394], ["O", 0.8396, 0.3285, 0.7523], ["O", 0.4145, 0.2293, 0.8669], ["Ta", 0.6147, 0.969, 0.9374], ["B", 0.1832, 0.6964, 0.7104], ["Ta", 0.534, 0.391, 0.7597], ["O", 0.3323, 0.3059, 0.7656], ["O", 0.6973, 0.0341, 0.733], ["O", 0.5236, 0.4924, 0.6409], ["B", 0.1201, 0.9876, 0.6528], ["O", 0.4979, 0.6378, 0.6886], ["O", 0.2189, 0.715, 0.9171], ["Ta", 0.6396, 0.6608, 0.6636], ["O", 0.0276, 0.5425, 0.9607], ["O", 0.6424, 0.7903, 0.6395], ["B", 0.7445, 0.323, 0.7333], ["Ta", 0.4784, 0.0412, 0.7866], ["O", 0.0279, 0.9849, 0.9607], ["O", 0.6996, 0.6467, 0.83], ["O", 0.3219, 0.735, 0.7076], ["O", 0.1458, 0.3131, 0.9615], ["O", 0.4785, 0.4875, 0.8492], ["O", 0.7175, 0.3432, 0.9657], ["O", 0.6786, 0.3995, 0.7351], ["B", 0.0007, 0.2479, 0.7974], ["O", 0.6031, 0.6904, 0.787], ["O", 0.5566, 0.5095, 0.9607], ["O", 0.5451, 0.5569, 0.7439], ["O", 0.1085, 0.5953, 0.6873], ["Ta", 0.7147, 0.1276, 0.8471], ["O", 0.1216, 0.8254, 0.964], ["B", 0.0517, 0.8827, 0.9492], ["O", 0.1492, 0.0096, 0.8545], ["Ta", 0.0481, 0.6656, 0.9312], ["Ta", 0.3407, 0.0383, 0.8593], ["O", 0.6227, 0.4813, 0.792], ["O", 0.6711, 0.3365, 0.6391], ["O", 0.3047, 0.931, 0.8926], ["Ta", 0.9969, 0.0434, 0.8432], ["O", 0.3568, 0.6254, 0.8203], ["O", 0.3755, 0.3091, 0.6942], ["O", 0.4889, 0.1376, 0.6745], ["B", 0.9306, 0.4156, 0.773], ["O", 0.1198, 0.2929, 0.6415], ["O", 0.8507, 0.8878, 0.8645], ["O", 0.5078, 0.9838, 0.6408], ["O", 0.9352, 0.5453, 0.9015], ["O", 0.9982, 0.1148, 0.9156], ["O", 0.6049, 0.0142, 0.6866], ["O", 0.9301, 0.1568, 0.819], ["O", 0.5423, 0.073, 0.8638], ["O", 0.1599, 0.0569, 0.6791], ["O", 0.9947, 0.716, 0.6764], ["O", 0.9905, 0.1795, 0.6821], ["O", 0.2059, 0.7189, 0.8121], ["B", 0.6219, 0.9193, 0.7503], ["O", 0.8251, 0.7107, 0.7864], ["B", 0.8894, 0.0948, 0.8983], ["O", 0.0166, 0.8254, 0.9229], ["O", 0.2963, 0.1645, 0.9607], ["B", 0.624, 0.5388, 0.8474], ["B", 0.9963, 0.595, 0.6747], ["O", 0.3438, 0.7591, 0.8719], ["B", 0.7143, 0.8542, 0.8604], ["O", 0.3082, 0.6282, 0.6432], ["B", 0.7361, 0.2575, 0.9486], ["B", 0.2767, 0.6548, 0.8015], ["B", 0.6809, 0.5412, 0.948], ["B", 0.3349, 0.8211, 0.899], ["O", 0.322, 0.9129, 0.7659], ["O", 0.897, 0.4803, 0.6599], ["O", 0.3557, 0.222, 0.6364], ["O", 0.9767, 0.5536, 0.7737], ["Ta", 0.314, 0.5972, 0.6822], ["O", 0.5703, 0.9403, 0.775], ["O", 0.6031, 0.7932, 0.742], ["O", 0.0081, 0.9873, 0.64], ["O", 0.755, 0.0269, 0.908], ["O", 0.6444, 0.85, 0.9605], ["O", 0.6797, 0.4788, 0.8643], ["Ta", 0.4151, 0.6522, 0.8585], ["B", 0.6893, 0.6403, 0.7993], ["B", 0.5354, 0.0455, 0.6666], ["O", 0.6795, 0.4687, 0.6775], ["O", 0.2185, 0.4185, 0.6957], ["B", 0.193, 0.2456, 0.7624], ["O", 0.7116, 0.2335, 0.7101], ["O", 0.1042, 0.2371, 0.783], ["Ta", 0.3187, 0.3353, 0.8697], ["O", 0.8222, 0.6775, 0.6402], ["O", 0.6557, 0.1481, 0.8118], ["O", 0.7096, 0.2525, 0.9198], ["O", 0.2793, 0.2776, 0.9088], ["O", 0.98, 0.3577, 0.7923], ["B", 0.8866, 0.7295, 0.6669], ["O", 0.3702, 0.0126, 0.8206], ["B", 0.5807, 0.6805, 0.7584], ["O", 0.9116, 0.1396, 0.8705], ["O", 0.6822, 0.9371, 0.8441], ["O", 0.8126, 0.6333, 0.9603], ["B", 0.7556, 0.4341, 0.6592]]}, "structure_after_r2scan": {"lattice_angstrom": [[9.567, 5.524, 0.0], [-9.567, 5.524, 0.0], [0.0, 0.0, 46.583]], "sites_fractional": [["Ga", 0.0028, 0.5025, 0.5968], ["Ga", 0.1695, 0.8483, 0.6046], ["Ga", 0.9998, 0.9987, 0.6018], ["Ga", 0.1639, 0.3281, 0.6038], ["Ga", 0.3336, 0.6644, 0.6046], ["Ga", 0.3356, 0.1688, 0.5989], ["Ga", 0.502, 0.4967, 0.6014], ["Ga", 0.6643, 0.8314, 0.6017], ["Ga", 0.5014, 0.0011, 0.6036], ["Ga", 0.6695, 0.3329, 0.6], ["Ga", 0.8356, 0.6722, 0.6011], ["Ga", 0.8357, 0.1674, 0.6031], ["N", 0.1694, 0.6747, 0.5911], ["N", 0.338, 0.0021, 0.5879], ["N", 0.1658, 0.1661, 0.5875], ["N", 0.3321, 0.4968, 0.5899], ["N", 0.4965, 0.8309, 0.5893], ["N", 0.5061, 0.3356, 0.5864], ["N", 0.6669, 0.6656, 0.5876], ["N", 0.8319, 0.9985, 0.5889], ["N", 0.6699, 0.1661, 0.5887], ["N", 0.8363, 0.5038, 0.5884], ["N", 0.0011, 0.8331, 0.5875], ["N", 0.0021, 0.3363, 0.5879], ["Ga", 0.1691, 0.6702, 0.5472], ["Ga", 0.3343, 0.9999, 0.5466], ["Ga", 0.1661, 0.1667, 0.5463], ["Ga", 0.3328, 0.4992, 0.5475], ["Ga", 0.4994, 0.8331, 0.5473], ["Ga", 0.5007, 0.334, 0.5456], ["Ga", 0.6665, 0.6666, 0.5463], ["Ga", 0.8332, 0.9995, 0.547], ["Ga", 0.6668, 0.1655, 0.5469], ["Ga", 0.8328, 0.5008, 0.5459], ["Ga", 0.0007, 0.8337, 0.5464], ["Ga", 0.0004, 0.3322, 0.5461], ["N", 0.0, 0.5, 0.5328], ["N", 0.1667, 0.8333, 0.5328], ["N", 0.0, 0.0, 0.5328], ["N", 0.1667, 0.3333, 0.5328], ["N", 0.3333, 0.6667, 0.5328], ["N", 0.3333, 0.1667, 0.5328], ["N", 0.5, 0.5, 0.5328], ["N", 0.6667, 0.8333, 0.5328], ["N", 0.5, 0.0, 0.5328], ["N", 0.6667, 0.3333, 0.5328], ["N", 0.8333, 0.6667, 0.5328], ["N", 0.8333, 0.1667, 0.5328], ["Ga", 0.0, 0.5, 0.4908], ["Ga", 0.1667, 0.8333, 0.4908], ["Ga", 0.0, 0.0, 0.4908], ["Ga", 0.1667, 0.3333, 0.4908], ["Ga", 0.3333, 0.6667, 0.4908], ["Ga", 0.3333, 0.1667, 0.4908], ["Ga", 0.5, 0.5, 0.4908], ["Ga", 0.6667, 0.8333, 0.4908], ["Ga", 0.5, 0.0, 0.4908], ["Ga", 0.6667, 0.3333, 0.4908], ["Ga", 0.8333, 0.6667, 0.4908], ["Ga", 0.8333, 0.1667, 0.4908], ["N", 0.1667, 0.6667, 0.4771], ["N", 0.3333, 1.0, 0.4771], ["N", 0.1667, 0.1667, 0.4771], ["N", 0.3333, 0.5, 0.4771], ["N", 0.5, 0.8333, 0.4771], ["N", 0.5, 0.3333, 0.4771], ["N", 0.6667, 0.6667, 0.4771], ["N", 0.8333, 1.0, 0.4771], ["N", 0.6667, 0.1667, 0.4771], ["N", 0.8333, 0.5, 0.4771], ["N", 0.0, 0.8333, 0.4771], ["N", 1.0, 0.3333, 0.4771], ["Ga", 0.1667, 0.6667, 0.4351], ["Ga", 0.3333, 1.0, 0.4351], ["Ga", 0.1667, 0.1667, 0.4351], ["Ga", 0.3333, 0.5, 0.4351], ["Ga", 0.5, 0.8333, 0.4351], ["Ga", 0.5, 0.3333, 0.4351], ["Ga", 0.6667, 0.6667, 0.4351], ["Ga", 0.8333, 1.0, 0.4351], ["Ga", 0.6667, 0.1667, 0.4351], ["Ga", 0.8333, 0.5, 0.4351], ["Ga", 0.0, 0.8333, 0.4351], ["Ga", 1.0, 0.3333, 0.4351], ["N", 0.0, 0.5, 0.4213], ["N", 0.1667, 0.8333, 0.4213], ["N", 0.0, 0.0, 0.4213], ["N", 0.1667, 0.3333, 0.4213], ["N", 0.3333, 0.6667, 0.4213], ["N", 0.3333, 0.1667, 0.4213], ["N", 0.5, 0.5, 0.4213], ["N", 0.6667, 0.8333, 0.4213], ["N", 0.5, 0.0, 0.4213], ["N", 0.6667, 0.3333, 0.4213], ["N", 0.8333, 0.6667, 0.4213], ["N", 0.8333, 0.1667, 0.4213], ["Ga", 0.0, 0.5, 0.3793], ["Ga", 0.1667, 0.8333, 0.3793], ["Ga", 0.0, 0.0, 0.3793], ["Ga", 0.1667, 0.3333, 0.3793], ["Ga", 0.3333, 0.6667, 0.3793], ["Ga", 0.3333, 0.1667, 0.3793], ["Ga", 0.5, 0.5, 0.3793], ["Ga", 0.6667, 0.8333, 0.3793], ["Ga", 0.5, 0.0, 0.3793], ["Ga", 0.6667, 0.3333, 0.3793], ["Ga", 0.8333, 0.6667, 0.3793], ["Ga", 0.8333, 0.1667, 0.3793], ["N", 0.1667, 0.6667, 0.3656], ["N", 0.3333, 1.0, 0.3656], ["N", 0.1667, 0.1667, 0.3656], ["N", 0.3333, 0.5, 0.3656], ["N", 0.5, 0.8333, 0.3656], ["N", 0.5, 0.3333, 0.3656], ["N", 0.6667, 0.6667, 0.3656], ["N", 0.8333, 1.0, 0.3656], ["N", 0.6667, 0.1667, 0.3656], ["N", 0.8333, 0.5, 0.3656], ["N", 0.0, 0.8333, 0.3656], ["N", 1.0, 0.3333, 0.3656], ["H", 0.3333, 1.0, 0.3437], ["H", 0.1667, 0.1667, 0.3437], ["H", 0.3333, 0.5, 0.3437], ["H", 0.5, 0.8333, 0.3437], ["H", 0.6667, 0.6667, 0.3437], ["H", 0.6667, 0.1667, 0.3437], ["H", 0.8333, 0.5, 0.3437], ["H", 0.0, 0.8333, 0.3437], ["H", 1.0, 0.3333, 0.3437], ["Ga", 0.9947, 0.5007, 0.9987], ["Ga", 0.163, 0.8324, 0.0021], ["Ga", 0.0008, 0.9948, 0.0003], ["Ga", 0.1606, 0.3291, 0.0008], ["Ga", 0.3326, 0.6656, 0.0063], ["Ga", 0.3309, 0.1649, 0.9992], ["Ga", 0.5084, 0.4997, 0.9976], ["Ga", 0.6652, 0.835, 0.9983], ["Ga", 0.4988, 0.0032, 0.0009], ["Ga", 0.6704, 0.332, 0.0026], ["Ga", 0.8267, 0.6606, 0.9988], ["Ga", 0.8285, 0.1673, 0.9995], ["N", 0.1662, 0.6661, 0.0143], ["N", 0.3299, 0.999, 0.014], ["N", 0.1635, 0.1642, 0.0145], ["N", 0.3353, 0.4971, 0.0117], ["N", 0.4987, 0.8335, 0.014], ["N", 0.4992, 0.3303, 0.0133], ["N", 0.6654, 0.6706, 0.0133], ["N", 0.8351, 0.0015, 0.0121], ["N", 0.6653, 0.1635, 0.0161], ["N", 0.835, 0.5035, 0.0154], ["N", 0.9929, 0.8275, 0.0144], ["N", 0.9966, 0.3349, 0.0131], ["Ga", 0.1649, 0.6663, 0.0564], ["Ga", 0.3333, 0.0007, 0.0557], ["Ga", 0.1662, 0.1656, 0.0558], ["Ga", 0.3343, 0.498, 0.0556], ["Ga", 0.5018, 0.8352, 0.0561], ["Ga", 0.4997, 0.3326, 0.0552], ["Ga", 0.6671, 0.6676, 0.0549], ["Ga", 0.8339, 0.0006, 0.0547], ["Ga", 0.667, 0.1666, 0.0566], ["Ga", 0.8341, 0.5013, 0.0561], ["Ga", 0.9977, 0.832, 0.0558], ["Ga", 0.9985, 0.3335, 0.0551], ["N", 0.0, 0.5, 0.0695], ["N", 0.1667, 0.8333, 0.0695], ["N", 0.0, 0.0, 0.0695], ["N", 0.1667, 0.3333, 0.0695], ["N", 0.3333, 0.6667, 0.0695], ["N", 0.3333, 0.1667, 0.0695], ["N", 0.5, 0.5, 0.0695], ["N", 0.6667, 0.8333, 0.0695], ["N", 0.5, 0.0, 0.0695], ["N", 0.6667, 0.3333, 0.0695], ["N", 0.8333, 0.6667, 0.0695], ["N", 0.8333, 0.1667, 0.0695], ["Ga", 0.0, 0.5, 0.1115], ["Ga", 0.1667, 0.8333, 0.1115], ["Ga", 0.0, 0.0, 0.1115], ["Ga", 0.1667, 0.3333, 0.1115], ["Ga", 0.3333, 0.6667, 0.1115], ["Ga", 0.3333, 0.1667, 0.1115], ["Ga", 0.5, 0.5, 0.1115], ["Ga", 0.6667, 0.8333, 0.1115], ["Ga", 0.5, 0.0, 0.1115], ["Ga", 0.6667, 0.3333, 0.1115], ["Ga", 0.8333, 0.6667, 0.1115], ["Ga", 0.8333, 0.1667, 0.1115], ["N", 0.1667, 0.6667, 0.1252], ["N", 0.3333, 1.0, 0.1252], ["N", 0.1667, 0.1667, 0.1252], ["N", 0.3333, 0.5, 0.1252], ["N", 0.5, 0.8333, 0.1252], ["N", 0.5, 0.3333, 0.1252], ["N", 0.6667, 0.6667, 0.1252], ["N", 0.8333, 1.0, 0.1252], ["N", 0.6667, 0.1667, 0.1252], ["N", 0.8333, 0.5, 0.1252], ["N", 0.0, 0.8333, 0.1252], ["N", 1.0, 0.3333, 0.1252], ["Ga", 0.1667, 0.6667, 0.1673], ["Ga", 0.3333, 1.0, 0.1673], ["Ga", 0.1667, 0.1667, 0.1673], ["Ga", 0.3333, 0.5, 0.1673], ["Ga", 0.5, 0.8333, 0.1673], ["Ga", 0.5, 0.3333, 0.1673], ["Ga", 0.6667, 0.6667, 0.1673], ["Ga", 0.8333, 1.0, 0.1673], ["Ga", 0.6667, 0.1667, 0.1673], ["Ga", 0.8333, 0.5, 0.1673], ["Ga", 0.0, 0.8333, 0.1673], ["Ga", 1.0, 0.3333, 0.1673], ["N", 0.0, 0.5, 0.181], ["N", 0.1667, 0.8333, 0.181], ["N", 0.0, 0.0, 0.181], ["N", 0.1667, 0.3333, 0.181], ["N", 0.3333, 0.6667, 0.181], ["N", 0.3333, 0.1667, 0.181], ["N", 0.5, 0.5, 0.181], ["N", 0.6667, 0.8333, 0.181], ["N", 0.5, 0.0, 0.181], ["N", 0.6667, 0.3333, 0.181], ["N", 0.8333, 0.6667, 0.181], ["N", 0.8333, 0.1667, 0.181], ["Ga", 0.0, 0.5, 0.223], ["Ga", 0.1667, 0.8333, 0.223], ["Ga", 0.0, 0.0, 0.223], ["Ga", 0.1667, 0.3333, 0.223], ["Ga", 0.3333, 0.6667, 0.223], ["Ga", 0.3333, 0.1667, 0.223], ["Ga", 0.5, 0.5, 0.223], ["Ga", 0.6667, 0.8333, 0.223], ["Ga", 0.5, 0.0, 0.223], ["Ga", 0.6667, 0.3333, 0.223], ["Ga", 0.8333, 0.6667, 0.223], ["Ga", 0.8333, 0.1667, 0.223], ["N", 0.1667, 0.6667, 0.2368], ["N", 0.3333, 1.0, 0.2368], ["N", 0.1667, 0.1667, 0.2368], ["N", 0.3333, 0.5, 0.2368], ["N", 0.5, 0.8333, 0.2368], ["N", 0.5, 0.3333, 0.2368], ["N", 0.6667, 0.6667, 0.2368], ["N", 0.8333, 1.0, 0.2368], ["N", 0.6667, 0.1667, 0.2368], ["N", 0.8333, 0.5, 0.2368], ["N", 0.0, 0.8333, 0.2368], ["N", 1.0, 0.3333, 0.2368], ["H", 0.3333, 1.0, 0.2587], ["H", 0.1667, 0.1667, 0.2587], ["H", 0.3333, 0.5, 0.2587], ["H", 0.5, 0.8333, 0.2587], ["H", 0.6667, 0.6667, 0.2587], ["H", 0.6667, 0.1667, 0.2587], ["H", 0.8333, 0.5, 0.2587], ["H", 0.0, 0.8333, 0.2587], ["H", 1.0, 0.3333, 0.2587], ["O", 0.1066, 0.8014, 0.7988], ["O", 0.7938, 0.1658, 0.9601], ["O", 0.1323, 0.7274, 0.7348], ["O", 0.3173, 0.4934, 0.8778], ["Ta", 0.7466, 0.3863, 0.894], ["O", 0.6316, 0.712, 0.881], ["Ta", 0.4884, 0.2996, 0.6654], ["B", 0.989, 0.2128, 0.6542], ["O", 0.5662, 0.198, 0.7681], ["O", 0.6756, 0.4687, 0.9218], ["O", 0.515, 0.0246, 0.9629], ["O", 0.8666, 0.1792, 0.6411], ["O", 0.1787, 0.2227, 0.852], ["O", 0.3219, 0.6492, 0.7741], ["Ta", 0.2008, 0.7372, 0.7753], ["O", 0.7836, 0.274, 0.869], ["B", 0.7005, 0.0967, 0.71], ["Ta", 0.1686, 0.2157, 0.697], ["O", 0.1827, 0.9143, 0.6413], ["O", 0.809, 0.7708, 0.6842], ["O", 0.465, 0.8681, 0.9156], ["O", 0.1549, 0.1848, 0.7358], ["O", 0.9661, 0.8952, 0.8123], ["B", 0.9754, 0.7835, 0.8018], ["Ta", 0.1612, 0.1784, 0.9392], ["O", 0.9166, 0.3419, 0.7477], ["O", 0.4213, 0.2122, 0.873], ["Ta", 0.6198, 0.9804, 0.9364], ["B", 0.1884, 0.7008, 0.7131], ["Ta", 0.5832, 0.3872, 0.7591], ["O", 0.3803, 0.2847, 0.7569], ["O", 0.7217, 0.0288, 0.7316], ["O", 0.5262, 0.4898, 0.6408], ["B", 0.1225, 0.9862, 0.653], ["O", 0.4889, 0.63, 0.6888], ["O", 0.2233, 0.6964, 0.9156], ["Ta", 0.6352, 0.6571, 0.6651], ["O", 0.036, 0.5403, 0.9609], ["O", 0.635, 0.7822, 0.6399], ["B", 0.8056, 0.3317, 0.7332], ["Ta", 0.4986, 0.03, 0.7866], ["O", 0.0226, 0.9716, 0.9596], ["O", 0.706, 0.6374, 0.8312], ["O", 0.3249, 0.7344, 0.7088], ["O", 0.1351, 0.2978, 0.962], ["O", 0.4951, 0.469, 0.851], ["O", 0.7367, 0.3477, 0.9667], ["O", 0.7457, 0.4118, 0.7383], ["B", 0.0629, 0.2283, 0.7951], ["O", 0.6746, 0.7027, 0.7842], ["O", 0.5517, 0.4976, 0.9603], ["O", 0.6001, 0.5555, 0.743], ["O", 0.1079, 0.6028, 0.69], ["Ta", 0.7111, 0.0884, 0.8515], ["O", 0.123, 0.8173, 0.9635], ["B", 0.0506, 0.8712, 0.9483], ["O", 0.1635, 0.9922, 0.8529], ["Ta", 0.0551, 0.6557, 0.9299], ["Ta", 0.3538, 0.0316, 0.8581], ["O", 0.6346, 0.4673, 0.7938], ["O", 0.6779, 0.344, 0.6397], ["O", 0.2955, 0.8999, 0.8882], ["Ta", 0.0125, 0.0214, 0.8426], ["O", 0.4302, 0.6451, 0.8196], ["O", 0.3751, 0.3146, 0.6923], ["O", 0.5046, 0.1478, 0.677], ["B", 0.0017, 0.4098, 0.771], ["O", 0.1218, 0.2918, 0.6418], ["O", 0.8716, 0.8755, 0.8669], ["O", 0.5126, 0.9942, 0.6417], ["O", 0.9311, 0.5189, 0.9034], ["O", 0.008, 0.1097, 0.9126], ["O", 0.6209, 0.021, 0.6866], ["O", 0.9772, 0.1328, 0.8146], ["O", 0.5389, 0.0419, 0.8658], ["O", 0.1643, 0.0571, 0.679], ["O", 0.9921, 0.7217, 0.6788], ["O", 0.9912, 0.1746, 0.6823], ["O", 0.343, 0.8003, 0.8097], ["B", 0.6472, 0.911, 0.7485], ["O", 0.864, 0.6638, 0.7937], ["B", 0.8959, 0.0864, 0.8961], ["O", 0.0197, 0.8134, 0.9219], ["O", 0.2907, 0.1527, 0.9612], ["B", 0.6383, 0.524, 0.8479], ["B", 0.9968, 0.6026, 0.6772], ["O", 0.3754, 0.7478, 0.8732], ["B", 0.7319, 0.8262, 0.8661], ["O", 0.302, 0.6272, 0.6434], ["B", 0.7399, 0.2505, 0.9503], ["B", 0.374, 0.6989, 0.8008], ["B", 0.6767, 0.5301, 0.9475], ["B", 0.3405, 0.8063, 0.8974], ["O", 0.3416, 0.9286, 0.7629], ["O", 0.9009, 0.4879, 0.6617], ["O", 0.3617, 0.2126, 0.6365], ["O", 0.0472, 0.5445, 0.7777], ["Ta", 0.3061, 0.5944, 0.6825], ["O", 0.5821, 0.9225, 0.772], ["O", 0.6428, 0.7895, 0.7403], ["O", 0.0102, 0.9863, 0.6402], ["O", 0.7636, 0.0286, 0.907], ["O", 0.6475, 0.8602, 0.96], ["O", 0.7015, 0.4659, 0.8633], ["Ta", 0.4593, 0.6539, 0.8596], ["B", 0.7235, 0.6264, 0.8007], ["B", 0.548, 0.0544, 0.668], ["O", 0.6808, 0.4717, 0.6786], ["O", 0.2114, 0.4156, 0.6958], ["B", 0.2427, 0.2337, 0.7606], ["O", 0.7522, 0.2384, 0.7103], ["O", 0.1806, 0.223, 0.786], ["Ta", 0.3318, 0.3281, 0.8728], ["O", 0.8242, 0.6785, 0.6409], ["O", 0.6727, 0.1057, 0.8146], ["O", 0.6909, 0.2225, 0.9227], ["O", 0.2942, 0.2903, 0.9127], ["O", 0.046, 0.3352, 0.7865], ["B", 0.8863, 0.735, 0.6675], ["O", 0.4051, 0.0588, 0.8191], ["B", 0.638, 0.6828, 0.7565], ["O", 0.9097, 0.1186, 0.8674], ["O", 0.6727, 0.8905, 0.8501], ["O", 0.8064, 0.6264, 0.9599], ["B", 0.7597, 0.4403, 0.6603]]}, "definitions": "The barrier for holes is the channel's valence edge less the insulator's, and that for electrons is the insulator's conduction edge less the channel's. By our own rule, the glass's valence edge passes over one filled level for every 20 anions, which in oxides usually puts it 0.2 to 0.7 eV under the highest, and with nitrogen can put it further. Its conduction edge passes over up to as many empty levels that are spread over fewer than ten atoms.", "run_times": ["r²SCAN and HSE06 on the channel's crystal (4 atoms): 11 s on 16 vCPUs (Intel Xeon).", "melt, quench and vibrations of the glass with PET-MAD, 6 runs (116 atoms): 1,143 to 2,749 s each on 4 vCPUs (AMD EPYC, Intel Xeon).", "r²SCAN relaxation of the glass in the DFT code, 6 runs (116 atoms): 215 to 746 s each on 16 vCPUs (AMD EPYC, Intel Xeon).", "levels of the glass in the DFT code, once with HSE06 and twice with dielectric-dependent PBE0, 6 runs (116 atoms): 225 to 488 s each on 16 vCPUs (AMD EPYC, Intel Xeon).", "melt and quench of the insulator on the channel with PET-MAD, 10 runs (293 atoms): 819 to 2,374 s each on 16 vCPUs (AMD EPYC, Intel Xeon).", "r²SCAN relaxation of the stack in the DFT code, 10 runs (383 atoms): 414 to 1,333 s each on 16 vCPUs (AMD EPYC, Intel Xeon)."]}